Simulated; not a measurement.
{"formula": "Ti2BN", "space_group": "Cmcm", "property": "relaxed structure and formation energy", "method": {"name": "r²SCAN", "program": "dft", "known_error": "On compounds other than oxides and halides in our tests, it missed measured formation enthalpies by 0.06 eV per atom and volumes by 1.6% on average. Its competing phases and elements may have used any of our builds. Put on one zero, their energies agreed within 0.13 meV per atom in nine of ten, but about one magnetic run in fifty ended in another state."}, "notes": ["A learned potential took the relaxation's first steps, and DFT finished it. No distortion of lower symmetry was looked for, except any that an order of spins or orbitals brings, so the crystal may be unstable against one.", "The hull is built from a list of measured and predicted phases of these elements, in the same method. Most of those were relaxed by a learned potential and then loosely by DFT, which in a few left the potential's cell as it was.", "In our tests the cohesive energies of 22 transition metals missed by 0.4 eV per atom on average, and a compound carries its elements' errors in proportion.", "The states at the Fermi level are averaged over about 0.1 eV.", "A label such as Ti1 counts that element's sites, in the structure's order.", "Our list of phases has no other structure of this formula, so none was compared."], "values": {"formation_energy_eV_per_atom": -1.447, "energy_above_hull_meV_per_atom": 19, "cohesive_energy_eV_per_atom": 6.53, "band_gap_eV": 0.0, "states_at_fermi_level_per_eV_per_atom": 0.34, "unenhanced_sommerfeld_coefficient_mJ_per_K2_per_mol_of_atoms": 0.81, "density_g_per_cm3": 4.96, "volume_Å3_per_atom": 10.09, "magnetic_order": "none", "dimensions_of_bonding": 3, "is_polar": false, "nearest_neighbours_Å": {"B–B": 1.78, "Ti–N": 2.0}, "neighbours": {"Ti1": "1 N at 2.00 Å, 6 B (4 at 2.30 and 2 at 2.32 Å) and 10 Ti at 2.89 to 3.14 Å", "Ti2": "5 N (1 at 2.03 and 4 at 2.17 Å), 1 B at 2.81 Å and 12 Ti at 2.94 to 3.14 Å [TiN₅B octahedron, uneven bonds]", "B": "2 B at 1.78 Å (115° apart) and 6 Ti (4 at 2.30 and 2 at 2.32 Å)", "N": "6 Ti (1 at 2.00, 1 at 2.03 and 4 at 2.17 Å)"}, "lowest_mixture_of_other_formulas": [{"formula": "TiB2", "space_group": "P6/mmm", "share_of_atoms": 0.375, "formation_energy_eV_per_atom": -1.115, "structure_is_from": "the Materials Project"}, {"formula": "Ti6N5", "space_group": "C2/m", "share_of_atoms": 0.344, "formation_energy_eV_per_atom": -1.854, "structure_is_from": "Alexandria"}, {"formula": "Ti2N", "space_group": "P4_2/mnm", "share_of_atoms": 0.281, "formation_energy_eV_per_atom": -1.458, "structure_is_from": "the Materials Project"}], "energy_above_that_mixture_meV_per_atom": 19}, "structure": {"cell": {"a": 3.137, "b": 17.101, "c": 3.01}, "sites": [["Ti", "4c", 0, 0.072, 0.25], ["Ti", "4c", 0, 0.3078, 0.25], ["B", "4c", 0, 0.4721, 0.25], ["N", "4c", 0, 0.1891, 0.25]], "relaxed_in": "r²SCAN", "before_relaxation": {"source": "a calculated one from the Alexandria database", "space_group": "Cmcm", "cell": {"a": 3.143, "b": 17.256, "c": 3.014}, "sites": [["Ti", "4c", 0, 0.0722, 0.25], ["Ti", "4c", 0, 0.3074, 0.25], ["B", "4c", 0, 0.473, 0.25], ["N", "4c", 0, 0.189, 0.25]]}}, "notes_on_the_results": {"notes": ["Through its 1 N, Ti1 shares corners with 5 Ti (Ti–N–Ti 91 to 180°). Through its 5 N, Ti2 shares edges with 8 Ti, and corners with 9 Ti (Ti–N–Ti 91 to 180°). That count leaves out B.", "The formation energy is relative to ω-Ti (lower in r²SCAN than its usual form), α-rhombohedral B and N₂ molecules.", "The relaxed crystal is itself among the listed phases, one from Alexandria.", "No lower state came from starting with parallel spins. The first, coarse run had moments, which died in the relaxation."]}, "run_times": {"relaxation_and_ground_state": ["The learned potential PET-MAD, first guess at the structure, which DFT may not use (8 atoms): 8 s on 4 vCPUs (AMD EPYC).", "r²SCAN single point, 4 runs (8 atoms): from 4 s (120 k-points, spin-polarised) to 15 s (1,024 k-points) on 4 vCPUs, summing to 36 s.", "r²SCAN single point (8 atoms, 384 k-points, spin-polarised, light settings): 4 s on 16 vCPUs (AMD EPYC).", "r²SCAN relaxation, 2 runs (8 atoms, 480 k-points, spin-polarised, 7 steps): 19 to 24 s each on 4 vCPUs (Intel Xeon 6975P-C).", "r²SCAN relaxation (8 atoms, 1,024 k-points, 5 steps): 12 s on 16 vCPUs (Intel Xeon).", "r²SCAN single point with band energies (8 atoms, 640 k-points, bands at 456 k-points): 17 s on 4 vCPUs (Intel Xeon 6975P-C).", "Together these used 11 vCPU-minutes."]}}